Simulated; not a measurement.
{"formula": "BaPt(CN)4·4H2O", "space_group": "C2/c", "property": "relaxed structure and formation energy", "method": {"name": "r²SCAN+rVV10", "program": "dft", "known_error": "On molecular and organic crystals with hydrogen in our tests, none with a Hubbard U, it put 14 formation energies 0.1 eV per atom below their measured enthalpies, and made volumes 5% too small, on average. Its competing phases and elements may have used any of our builds. Put on one zero, their energies agreed within 0.13 meV per atom in nine of ten, but about one magnetic run in fifty ended in another state."}, "notes": ["The values with spin–orbit coupling rest on a further run, with no atom moved. All the others leave it out.", "The hull is built from a list of measured and predicted phases of these elements, in the same method. Most of those were relaxed by a learned potential and then loosely by DFT, which in a few left the potential's cell as it was.", "In our tests the cohesive energies of 22 transition metals missed by 0.4 eV per atom on average, and a compound carries its elements' errors in proportion.", "The formation energy leaves out zero-point energy, which matters with so much hydrogen.", "A label such as C1 counts that element's sites, in the structure's order.", "Our list of phases has no other structure of this formula, so none was compared.", "In our tests on compounds of Rh, Ir, Pd, Pt or Au with oxygen or a halogen, the gap in r²SCAN+rVV10 was typically 30 to 50% narrower than HSE06's, which may itself be too wide.", "With spin–orbit coupling a gap in r²SCAN+rVV10 is usually too narrow, so it needn't be nearer the real one than the gap without."], "structure": {"cell": {"a": 12.199, "b": 13.808, "c": 6.329, "beta": 108.53}, "sites": [["Ba", "4e", 0, 0.3671, 0.25], ["Pt", "4a", 0, 0, 0], ["C", "8f", 0.0693, 0.1306, 0.0433], ["C", "8f", 0.1543, 0.0623, 0.5819], ["O", "8f", 0.097, 0.4531, 0.9442], ["O", "8f", 0.1383, 0.3107, 0.6825], ["N", "8f", 0.1066, 0.209, 0.0684], ["N", "8f", 0.2438, 0.1005, 0.6273], ["H", "8f", 0.1128, 0.406, 0.8405], ["H", "8f", 0.1256, 0.2605, 0.7803], ["H", "8f", 0.1716, 0.46, 0.0588], ["H", "8f", 0.2208, 0.3069, 0.7047]], "relaxed_in": "r²SCAN+rVV10", "before_relaxation": {"source": "a calculated one from the Open Quantum Materials Database", "space_group": "C2/c", "cell": {"a": 12.133, "b": 13.675, "c": 6.299, "beta": 107.7}, "sites": [["Ba", "4e", 0, 0.3702, 0.25], ["Pt", "4a", 0, 0, 0], ["C", "8f", 0.0716, 0.1308, 0.0522], ["C", "8f", 0.1545, 0.0621, 0.591], ["O", "8f", 0.099, 0.4483, 0.9357], ["O", "8f", 0.1425, 0.3058, 0.6736], ["N", "8f", 0.113, 0.2094, 0.0859], ["N", "8f", 0.246, 0.0993, 0.6453], ["H", "8f", 0.1137, 0.3974, 0.833], ["H", "8f", 0.1271, 0.2486, 0.7544], ["H", "8f", 0.1728, 0.4507, 0.0573], ["H", "8f", 0.2276, 0.3043, 0.7085]]}}, "values": {"formation_energy_eV_per_atom": -0.717, "energy_above_hull_meV_per_atom": 151, "cohesive_energy_eV_per_atom": 4.74, "band_gap_eV": 1.36, "gap_is_direct": true, "least_direct_gap_eV": 1.36, "density_g_per_cm3": 3.34, "volume_Å3_per_atom": 11.49, "magnetic_order": "none", "formation_energy_with_spin_orbit_eV_per_atom": -0.716, "band_gap_with_spin_orbit_eV": 1.25, "least_direct_gap_with_spin_orbit_eV": 1.25, "dimensions_of_bonding": 3, "is_polar": false, "nearest_neighbours_Å": {"O–H": 0.97, "C–N": 1.16, "Pt–C": 1.97, "Ba–O": 2.83}, "neighbours": {"Ba": "6 O (4 at 2.83 and 2 at 2.86 Å) and 4 N (2 at 2.96 and 2 at 3.01 Å)", "Pt": "4 C (2 at 1.97 and 2 at 1.98 Å) [PtC₄ square]", "C1 and C2": "1 N at 1.16 to 1.17 Å and 1 Pt at 1.97 to 1.98 Å (N–C–Pt 178 to 179°)", "O1": "2 H at 0.97 and 0.99 Å (103° apart) and 2 Ba at 2.83 and 2.86 Å (Ba–O–Ba 117°)", "O2": "2 H at 0.97 Å (104° apart) and 1 Ba at 2.83 Å", "N1 and N2": "1 C at 1.16 to 1.17 Å and 1 Ba at 2.96 to 3.01 Å", "H1": "1 O at 0.99 Å, facing 1 O at 1.74 Å (O–H···O 172°)", "H2, H3 and H4": "1 O at 0.97 Å, facing 1 N at 2.04 to 2.15 Å (O–H···N 137 to 155°)"}, "shortest_distances_of_other_pairs_Å": {"Pt–Pt": 3.16}, "lowest_mixture_of_other_formulas": [{"formula": "NH4CH2O2N", "space_group": "Ibam", "share_of_atoms": 0.25, "formation_energy_eV_per_atom": -0.731, "structure_is_from": "the Materials Project"}, {"formula": "BaCO3", "space_group": "Pnma", "share_of_atoms": 0.227, "formation_energy_eV_per_atom": -2.494, "structure_is_from": "the Materials Project"}, {"formula": "C3H6N6", "space_group": "P2_1/c", "share_of_atoms": 0.227, "formation_energy_eV_per_atom": -0.23}, {"formula": "NH3", "space_group": "P2_13", "share_of_atoms": 0.182, "formation_energy_eV_per_atom": -0.365, "structure_is_from": "the Materials Project"}, {"formula": "C", "share_of_atoms": 0.068}, {"formula": "Pt", "share_of_atoms": 0.045}], "energy_above_that_mixture_meV_per_atom": 151}, "measured": ["Measured: density 3.05 g/cm³."], "notes_on_the_results": {"notes": ["DFT reaches this structure both by itself and after a learned potential has taken the relaxation's first steps. No distortion of lower symmetry was looked for, except any that an order of spins or orbitals brings, so the crystal may be unstable against one.", "Through its 6 O and 4 N, Ba shares edges with 2 Ba. That count leaves out Pt and C.", "The formation energy is relative to bcc Ba, fcc Pt, graphite, O₂ molecules, N₂ molecules and H₂ molecules.", "No moments survive from a start with parallel spins.", "The band gap is direct, at Γ."]}, "run_times": {"relaxation_and_ground_state": ["The learned potential PET-MAD, first guess at the structure, which DFT may not use (44 atoms): 32 s on 4 vCPUs (AMD EPYC).", "r²SCAN+rVV10 single point, 4 runs (44 atoms): from 9 s (18 k-points) to 16 s (24 k-points, spin-polarised) on 16 vCPUs (AMD EPYC), summing to 52 s.", "r²SCAN+rVV10 relaxation, 2 runs (44 atoms): 18 s (24 k-points, 7 steps) and 19 s (18 k-points, 5 steps) on 16 vCPUs (AMD EPYC).", "r²SCAN+rVV10 single point with band energies, 2 runs (44 atoms, 24 k-points): 8 s (bands at 5 k-points) and 19 s (bands at 70 k-points) on 16 vCPUs (AMD EPYC).", "r²SCAN+rVV10+SOC single point with band energies, 2 runs (44 atoms, 18 k-points): 20 s (bands at 8 k-points) and 28 s (with a search for the band edges over many further k-points) on 16 vCPUs (AMD EPYC).", "Together these used 46 vCPU-minutes."]}}